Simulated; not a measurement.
{"formula": "NaH4F5", "space_group": "I4_1/a", "property": "effective masses", "method": {"name": "r²SCAN without spin–orbit coupling or phonons, as the bare bands' conductivity masses, averaged over each edge's carriers at 300 K", "program": "The DFT code and BoltzTraP2 26.3.1", "known_error": "We have no test on bands as narrow as its holes', whose masses depend strongly on the functional, and whose real carriers often hop as small polarons, while in our tests the electrons' masses of 12 semiconductors were 8% off HSE06's."}, "notes": ["A carrier's mass is the harmonic mean over directions.", "The distance to the next band is the least at one k-point, among the states within 0.1 eV of the edge.", "The remaining notes are on the crystal's structure and ground state.", "The gap of a halide in r²SCAN is typically 25 to 35% too narrow, by our tests."], "values": {"electron_mass_mₑ": 0.63, "electron_masses_by_direction_mₑ": {"in the ab plane": 0.63, "along c": 0.64}, "electron_density_of_states_mass_mₑ": 0.62, "effective_density_of_conduction_states_at_300_K_per_cm3": 1.2e+19, "conduction_bottom_at": "Γ", "distance_to_the_next_conduction_band_eV": 3.9, "hole_mass_mₑ": 11, "hole_masses_by_direction_mₑ": {"in the ab plane": 40, "along c": 4.4}, "hole_density_of_states_mass_mₑ": 27, "effective_density_of_valence_states_at_300_K_per_cm3": 3.4e+21, "valence_top_at": "Γ", "distance_to_the_next_valence_band_eV": 0.0}, "structure": {"origin_choice": 2, "cell": {"a": 5.938, "c": 11.539}, "sites": [["Na", "4a", 0, 0.25, 0.125], ["H", "16f", 0.1219, 0.0775, 0.6889], ["F", "4b", 0, 0.25, 0.625], ["F", "16f", 0.2126, 0.0442, 0.9801]], "relaxed_in": "r²SCAN", "starting_structure": "a calculated one from the Open Quantum Materials Database"}, "ground_state": {"method": "r²SCAN", "program": "dft", "energy_above_hull_meV_per_atom": 0, "magnetic_order": "none"}, "run_times": {"this_property": ["r²SCAN single point with band energies (20 atoms, 4×4×4 k-mesh, bands at 39 k-points): 14 s on 4 vCPUs (Intel Xeon).", "r²SCAN single point with band energies, 4 runs (20 atoms, 4×4×4 k-mesh): from 5 s (bands at 242 k-points) to 12 s (bands at 320 k-points) on 16 vCPUs, summing to 38 s.", "BoltzTraP2, band interpolation and Boltzmann transport (20 atoms, 13 bands, 511 irreducible k-points): 12 s on 4 vCPUs (AMD EPYC).", "Together these used 12 vCPU-minutes."]}}